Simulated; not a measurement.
{"material": "amorphous SiO₂/largely crystalline HfO₂ with an oxide layer of 75% La and 25% Ga", "family": "dipole layers between amorphous silica and largely crystalline hafnia", "design": {"dopant": "La", "codopant": "Ga", "share": 25}, "added_cations_1e14_per_cm2": {"Ga": 1.81, "La": 5.44}, "method": "Learned potentials made this structure. NEP89 quenched the two films, and PET-MAD relaxed them, and then, with every mass set to 25 u, melted the middle of the stack at 5000 K, held it at 3200 K for 4.5 ps, cooled it to 1400 K in 9 ps and then to 100 K, and relaxed it. r²SCAN at 500 eV (PAW, Γ point, dipole correction) then relaxed it for up to 12 steps, towards 0.12 eV/Å. Atoms tagged 0 stayed where the potentials put them, and those tagged 2 moved as one body. The undoped stacks' and crystalline oxides' values were calculated beforehand in the DFT code, with the same PAW files. A threshold shift is the vacuum step of a blank, which is the same stack with a layer of HfO₂, less this stack's.", "check_against_measurements": "This method missed its check: for six elements, differences between mean shifts were 0.32 V off, where 0.25 was allowed and predicting no change gives 0.44. That supports a large change's direction, and not its size. The other quantities are unchecked. No measured shift was compared for Ga.", "limits": "There is no silicon channel, gate metal or fixed charge, and the layer was put at the interface by hand. The potentials have no explicit long-range electrostatics. PET-MAD's energies favour large dipoles more than r²SCAN's do, so it probably exaggerates differences between layers. The slab's free faces can set its gap. The melt's height is fixed by an assumed volume for each oxide, which the added thickness mostly repeats.", "note": "This is one small glass. Its step scatters from glass to glass by 0.6 to 1.2 V, depending on the layer, so only the mean of many is a prediction. A state's shares are as the DFT code divides it among the atoms, and another division would give other shares.", "zero_of_the_shifts": "The blank only adds HfO₂ to HfO₂, which should shift nothing, yet its vacuum step lies 0.26 ± 0.05 V from that of the stack with no layer, for an unknown cause. So the zero of these shifts is unsure by about that much, and those from the blank were mostly more negative than the measured ones.", "threshold_shift_of_all_cells_V": {"mean": -0.557, "standard_error": 0.062, "cells": 128, "mean_from_the_stack_with_no_layer": -0.292}, "r2SCAN": {"vacuum_step_hafnia_less_silica_eV": -0.017, "slab_gap_eV": 4.003, "highest_filled_state_shares": {"O": 0.95, "Si": 0.0, "Hf": 0.04, "Ga": 0.0, "La": 0.0}, "lowest_empty_state_shares": {"O": 0.61, "Si": 0.35, "Hf": 0.01, "Ga": 0.01, "La": 0.03}, "threshold_shift_V": -1.249, "largest_force_left_eV_per_angstrom": 0.363, "dopants": {"Ga": {"effective_coordination_number": 4.61, "oxygen_bond_angstrom": 1.938, "share_of_its_oxygens_on_Si": 0.3, "share_of_its_oxygens_on_Hf": 0.5}, "La": {"effective_coordination_number": 5.51, "oxygen_bond_angstrom": 2.428, "share_of_its_oxygens_on_Si": 0.35, "share_of_its_oxygens_on_Hf": 0.58}}, "Si_O_Si_bridges": 44, "oxygens_on_one_Si": 8, "O_O_bonds": 0}, "structure_from_the_learned_potentials": {"cell_angstrom": [10.5, 10.5, 29.0], "elements": "O O Si O O O O O O Si Si O Si Si Si O O O Si O O O Si O O O Si Si O O Si O O O Si O Si O O Si O O O O O Si O Si O Si Si O O Si Si Si O O O O O Si O O O O Si Si O O O O Hf O O Hf Hf O O Hf O O O Hf O O O O O O O O O Hf O O O Hf Hf O O Hf O Hf O O Hf O Hf O Hf O O O Hf O Hf Hf O O O O O Hf Hf O Hf Hf Hf Hf O O O O O O Hf O O O O Hf O O O O Ga O O O La O Ga O O La O La La O O La O La", "tags": "01111011100000101111101111100001011011100010001001100011011011101101010121122121111122211211222211222111122221212111122222112112111111221122222211111111111111111111", "positions_angstrom": [[4.499, 5.243, 7.962], [1.787, 2.681, 9.818], [3.903, 3.907, 11.958], [7.348, 2.433, 18.175], [2.41, 7.946, 11.13], [5.368, 9.921, 7.792], [3.893, 4.948, 13.146], [9.098, 0.626, 10.059], [8.427, 6.511, 11.002], [0.792, 3.009, 8.612], [7.914, 2.068, 6.338], [8.447, 5.785, 8.472], [2.76, 0.124, 5.598], [0.438, 2.083, 5.828], [9.064, 6.847, 9.55], [2.792, 8.955, 5.184], [1.104, 4.503, 11.75], [8.74, 8.433, 9.222], [0.459, 5.373, 12.94], [6.977, 4.971, 12.435], [0.205, 6.871, 9.82], [0.823, 3.657, 5.443], [3.883, 8.388, 10.586], [6.056, 0.768, 9.862], [7.571, 9.487, 11.284], [7.904, 2.905, 11.031], [2.483, 9.97, 15.272], [3.788, 9.513, 7.985], [1.086, 4.467, 7.894], [6.609, 2.054, 5.333], [2.963, 7.455, 6.015], [4.619, 7.056, 9.976], [4.731, 3.863, 5.708], [5.389, 3.168, 11.82], [4.723, 5.475, 9.553], [4.02, 1.155, 5.179], [1.404, 2.944, 11.383], [0.51, 6.953, 12.473], [4.993, 9.197, 11.481], [8.201, 5.135, 7.014], [9.337, 1.757, 5.585], [6.716, 5.608, 6.445], [1.834, 8.86, 16.33], [8.079, 3.522, 7.042], [2.84, 0.066, 7.217], [6.01, 0.874, 8.208], [6.203, 4.81, 9.89], [5.057, 2.26, 5.866], [9.622, 5.495, 6.244], [9.283, 2.161, 10.546], [6.67, 3.964, 11.184], [3.342, 8.028, 7.492], [1.396, 0.926, 5.138], [5.08, 5.308, 6.433], [0.807, 7.755, 11.074], [8.196, 6.07, 12.558], [7.493, 1.018, 7.529], [4.125, 10.084, 15.413], [2.807, 2.681, 12.136], [1.676, 6.366, 6.032], [3.699, 4.643, 10.493], [6.161, 10.381, 11.276], [9.819, 3.066, 9.322], [4.261, 6.503, 5.635], [3.462, 9.546, 9.54], [9.381, 5.02, 13.02], [0.707, 5.04, 6.381], [8.946, 9.544, 10.42], [0.707, 1.94, 7.41], [10.487, 2.162, 11.691], [5.08, 1.998, 7.478], [6.278, 0.686, 12.652], [9.089, 4.606, 22.323], [5.618, 10.169, 20.127], [9.452, 6.247, 15.92], [3.838, 2.02, 23.429], [7.338, 2.021, 23.431], [1.777, 9.469, 13.917], [5.587, 5.969, 23.804], [2.057, 8.774, 18.415], [2.001, 10.103, 20.169], [7.711, 7.469, 17.999], [1.842, 4.013, 16.427], [9.117, 8.867, 18.669], [0.334, 8.743, 22.047], [9.09, 3.164, 23.853], [3.837, 8.742, 22.044], [3.898, 4.695, 18.202], [4.405, 2.832, 15.0], [3.842, 6.02, 21.845], [9.346, 3.436, 16.287], [0.255, 4.951, 18.19], [7.332, 8.741, 22.046], [9.082, 9.855, 22.331], [7.336, 6.022, 21.845], [9.083, 0.72, 23.803], [2.037, 4.872, 20.108], [0.31, 6.312, 19.75], [5.585, 9.859, 22.334], [7.342, 3.492, 22.037], [2.087, 3.162, 23.847], [0.397, 1.014, 19.75], [5.575, 2.18, 20.009], [5.66, 3.535, 18.563], [9.061, 7.427, 20.136], [0.338, 6.023, 21.844], [5.59, 4.608, 22.322], [5.586, 0.724, 23.81], [0.334, 7.266, 23.434], [7.305, 4.986, 18.082], [3.836, 7.266, 23.433], [4.325, 2.086, 17.776], [9.082, 8.41, 23.858], [5.649, 4.842, 20.164], [9.057, 3.553, 18.483], [2.081, 7.375, 19.979], [7.337, 6.286, 19.739], [0.336, 2.019, 23.427], [2.086, 5.967, 23.8], [3.84, 3.491, 22.035], [2.086, 0.72, 23.8], [0.334, 0.772, 21.844], [6.305, 7.766, 15.814], [7.337, 0.964, 19.714], [7.332, 7.266, 23.434], [1.082, 5.375, 14.417], [2.009, 3.686, 18.425], [2.086, 9.854, 22.328], [7.478, 6.227, 16.273], [3.832, 6.259, 19.641], [6.263, 4.819, 15.547], [9.04, 4.859, 20.13], [2.248, 2.123, 19.722], [9.124, 10.13, 20.254], [3.844, 0.772, 21.846], [2.086, 8.409, 23.856], [3.914, 0.896, 19.681], [9.102, 2.119, 19.954], [7.333, 0.772, 21.847], [0.338, 3.492, 22.033], [5.583, 8.413, 23.862], [2.09, 4.606, 22.322], [9.086, 5.969, 23.802], [5.588, 3.166, 23.848], [1.972, 0.958, 15.734], [6.373, 1.002, 15.59], [0.136, 4.787, 16.083], [3.613, 10.107, 18.199], [0.248, 7.694, 18.214], [9.129, 9.846, 15.122], [6.909, 9.524, 14.377], [10.342, 9.087, 11.175], [4.498, 1.317, 16.05], [0.174, 10.26, 18.144], [3.571, 7.414, 17.969], [0.078, 8.116, 14.736], [0.317, 2.4, 18.184], [5.549, 8.843, 17.833], [3.722, 4.986, 15.399], [5.592, 7.317, 19.686], [7.601, 10.169, 18.173], [10.292, 1.175, 16.128], [8.033, 7.248, 13.61], [6.542, 2.843, 14.283]]}, "structure_after_r2SCAN": {"cell_angstrom": [10.5, 10.5, 29.0], "elements": "O O Si O O O O O O Si Si O Si Si Si O O O Si O O O Si O O O Si Si O O Si O O O Si O Si O O Si O O O O O Si O Si O Si Si O O Si Si Si O O O O O Si O O O O Si Si O O O O Hf O O Hf Hf O O Hf O O O Hf O O O O O O O O O Hf O O O Hf Hf O O Hf O Hf O O Hf O Hf O Hf O O O Hf O Hf Hf O O O O O Hf Hf O Hf Hf Hf Hf O O O O O O Hf O O O O Hf O O O O Ga O O O La O Ga O O La O La La O O La O La", "tags": "01111011100000101111101111100001011011100010001001100011011011101101010121122121111122211211222211222111122221212111122222112112111111221122222211111111111111111111", "positions_angstrom": [[4.499, 5.243, 7.962], [1.791, 2.619, 9.786], [3.89, 3.801, 11.94], [7.114, 2.007, 17.913], [2.405, 7.924, 11.15], [5.368, 9.921, 7.792], [3.858, 4.86, 13.107], [9.144, 0.61, 9.989], [8.31, 6.555, 10.918], [0.792, 3.009, 8.612], [7.914, 2.068, 6.338], [8.447, 5.785, 8.472], [2.76, 0.124, 5.598], [0.438, 2.083, 5.828], [9.069, 6.854, 9.527], [2.792, 8.955, 5.184], [1.125, 4.46, 11.677], [8.812, 8.434, 9.126], [0.423, 5.298, 12.855], [6.909, 4.914, 12.407], [0.194, 6.818, 9.865], [0.823, 3.657, 5.443], [3.88, 8.317, 10.579], [6.033, 0.758, 9.857], [7.579, 9.457, 11.146], [7.885, 2.818, 11.02], [2.207, 9.488, 14.991], [3.788, 9.513, 7.985], [1.086, 4.467, 7.894], [6.609, 2.054, 5.333], [2.963, 7.455, 6.015], [4.598, 6.968, 9.994], [4.731, 3.863, 5.708], [5.363, 3.039, 11.834], [4.722, 5.388, 9.564], [4.02, 1.155, 5.179], [1.4, 2.889, 11.35], [0.529, 6.902, 12.496], [5.021, 9.108, 11.456], [8.201, 5.135, 7.014], [9.337, 1.757, 5.585], [6.716, 5.608, 6.445], [1.682, 8.312, 16.021], [8.079, 3.522, 7.042], [2.84, 0.066, 7.217], [6.01, 0.874, 8.208], [6.182, 4.682, 9.888], [5.057, 2.26, 5.866], [9.622, 5.495, 6.244], [9.281, 2.136, 10.522], [6.635, 3.85, 11.209], [3.342, 8.028, 7.492], [1.396, 0.926, 5.138], [5.08, 5.308, 6.433], [0.798, 7.726, 11.109], [8.114, 6.015, 12.437], [7.493, 1.018, 7.529], [3.793, 9.469, 14.694], [2.783, 2.584, 12.108], [1.676, 6.366, 6.032], [3.694, 4.528, 10.466], [6.174, 10.311, 11.231], [9.819, 3.074, 9.318], [4.261, 6.503, 5.635], [3.474, 9.494, 9.541], [9.343, 4.996, 12.792], [0.707, 5.04, 6.381], [8.982, 9.531, 10.343], [0.707, 1.94, 7.41], [10.48, 2.125, 11.664], [5.08, 1.998, 7.478], [6.268, 0.532, 12.656], [8.878, 4.1, 22.057], [5.361, 9.694, 19.881], [9.051, 5.663, 15.666], [3.626, 1.513, 23.163], [7.126, 1.514, 23.165], [0.97, 9.504, 13.936], [5.375, 5.462, 23.538], [1.842, 8.315, 18.127], [1.812, 9.592, 19.874], [7.477, 7.029, 17.758], [1.572, 3.445, 16.174], [8.912, 8.424, 18.403], [0.122, 8.236, 21.781], [8.879, 2.658, 23.587], [3.626, 8.236, 21.778], [3.674, 4.368, 17.918], [4.072, 2.438, 14.832], [3.63, 5.514, 21.579], [9.124, 2.884, 16.0], [0.002, 4.488, 17.877], [7.12, 8.234, 21.78], [8.871, 9.348, 22.064], [7.124, 5.516, 21.579], [8.872, 0.214, 23.537], [1.836, 4.365, 19.812], [0.105, 5.807, 19.457], [5.374, 9.352, 22.067], [7.131, 2.985, 21.771], [1.875, 2.655, 23.58], [0.171, 0.52, 19.493], [5.312, 1.692, 19.633], [5.416, 3.141, 18.243], [8.879, 6.952, 19.851], [0.127, 5.516, 21.578], [5.379, 4.102, 22.056], [5.375, 0.217, 23.544], [0.123, 6.759, 23.167], [7.17, 4.528, 17.932], [3.625, 6.76, 23.167], [3.731, 1.878, 17.651], [8.87, 7.904, 23.592], [5.429, 4.33, 19.886], [8.862, 3.058, 18.246], [1.834, 6.905, 19.7], [7.156, 5.829, 19.529], [0.125, 1.512, 23.161], [1.874, 5.46, 23.534], [3.629, 2.984, 21.769], [1.874, 0.213, 23.534], [0.122, 0.265, 21.578], [5.93, 7.182, 15.605], [7.083, 0.526, 19.455], [7.121, 6.76, 23.168], [0.92, 5.16, 14.373], [1.921, 3.089, 18.165], [1.874, 9.347, 22.062], [7.149, 5.719, 16.183], [3.591, 5.806, 19.403], [5.86, 4.206, 15.781], [8.869, 4.363, 19.893], [1.963, 1.627, 19.607], [8.955, 9.635, 19.993], [3.632, 0.265, 21.58], [1.874, 7.903, 23.59], [3.644, 0.446, 19.438], [8.875, 1.624, 19.687], [7.122, 0.266, 21.581], [0.127, 2.985, 21.767], [5.372, 7.906, 23.596], [1.878, 4.099, 22.056], [8.875, 5.462, 23.536], [5.377, 2.66, 23.582], [2.045, 0.47, 15.764], [5.717, 0.447, 15.709], [-0.11, 4.319, 15.901], [3.412, 9.742, 17.845], [0.035, 7.222, 17.885], [8.667, 9.512, 15.194], [6.336, 9.071, 14.283], [10.336, 9.053, 11.143], [3.889, 0.886, 15.887], [-0.017, 9.78, 17.846], [3.376, 7.015, 17.754], [-0.436, 7.78, 14.784], [0.131, 1.911, 17.941], [5.339, 8.4, 17.693], [3.429, 4.645, 15.336], [5.39, 6.82, 19.47], [7.363, 9.706, 17.991], [10.218, 0.752, 15.809], [7.925, 7.199, 13.476], [6.242, 2.309, 14.433]]}, "run_times": ["melt and quench of 2 cells with the learned potential PET-MAD, 64 runs (164 atoms): 2,234 to 7,259 s each on 4 vCPUs (AMD EPYC, Intel Xeon).", "r²SCAN relaxation, 128 runs (164 atoms): 120 to 1,363 s each on 16 vCPUs (AMD EPYC, Intel Xeon).", "HSE06 single point, 4 runs (164 atoms): 431 to 812 s each on 16 vCPUs (AMD EPYC, Intel Xeon)."]}